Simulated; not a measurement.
{"formula": "AgFe(CO3)2", "space_group": "R-3", "property": "band gap and magnetic moments under pressure", "method": {"name": "r²SCAN+U (U = 2.5 eV on Fe), from cells of slightly less and more volume with the shape and atoms relaxed, at 0 K", "program": "dft", "known_error": "In our tests of r²SCAN on nine mostly stiff crystals without moments, the gap's dE/d ln V was on average 1.0 eV from the measured one and its dE/dP 7 meV per GPa, though a soft crystal's error per GPa can be many times that, and those tests say nothing of a magnet's slopes."}, "notes": ["The remaining notes are on the crystal's structure and ground state.", "A non-collinear magnetic order, of which none was calculated, may be lower.", "In our tests on oxides, the gap in r²SCAN with a U missed measured ones by 0.5 eV on average, and was about as often too wide as too narrow.", "r²SCAN+U can choose the wrong magnetic order, or give one to a crystal that really has none."], "values": {"gap_slope_with_pressure_meV_per_GPa": -45.6, "gap_slope_with_log_volume_eV": 3.48, "least_direct_gap_slope_with_log_volume_eV": 3.6, "log_moment_slope_with_log_volume": 0.05, "hydrostatic_bulk_modulus_GPa": 76.3}, "structure": {"cell": {"a": 4.797, "c": 16.345}, "sites": [["Ag", "3a", 0, 0, 0], ["Fe", "3b", 0, 0, 0.5], ["C", "6c", 0, 0, 0.2366], ["O", "18f", 0.0418, 0.2861, 0.2378]], "relaxed_in": "r²SCAN+U (U = 2.5 eV on Fe)", "starting_structure": "a calculated one from the Alexandria database"}, "ground_state": {"method": "r²SCAN+U", "program": "dft", "energy_above_hull_meV_per_atom": 0, "band_gap_eV": 1.54, "magnetic_order": "antiferromagnetic"}, "notes_on_the_results": {"notes": ["With 2% less and more volume (steps of 0.02 in ln V), and the shape and atoms relaxed, in the same magnetic order, the pressure changes by +1.61 and −1.44 GPa, which is a bulk modulus of 76.3 GPa. Each 1% of volume changes a by 0.09% and c by 0.82%.", "The r²SCAN+U gap changes by −68 meV when squeezed and by +72 meV when stretched, so dE/d ln V is 3.48 eV and dE/dP is −45.6 meV per GPa.", "The least direct gap changes by −70 meV when squeezed and by +74 meV when stretched, so its dE/d ln V is 3.60 eV and its dE/dP is −47.2 meV per GPa.", "The integral of the spin density's size, which is 0.49 μB per atom, changes by −0.11% when squeezed and by +0.10% when stretched, so d ln m/d ln V is 0.05."]}, "run_times": {"this_property": ["r²SCAN+U relaxation in a fixed cell, 9 runs (20 atoms, 160 k-points, spin-polarised): from 21 s (1 step) to 54 s (4 steps) on 16 vCPUs (AMD EPYC), summing to 5.8 min.", "r²SCAN+U single point with band energies, 3 runs (20 atoms, 160 k-points, spin-polarised): from 23 s (bands at 95 k-points) to 25 s (bands at 96 k-points) on 16 vCPUs (AMD EPYC), summing to 72 s.", "Together these used 1.9 vCPU-hours."]}}